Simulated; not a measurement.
{"formula": "IrPt4Cu3", "space_group": "I4/mmm", "property": "Mössbauer parameters", "of": {"nucleus": "193Ir"}, "method": {"name": "r²SCAN", "program": "dft", "known_error": "These runs use's own PAW data, which differ from the ground state's."}, "notes": ["Spin–orbit coupling is left out, which can move the gradients at and beside Ir and Pt. In our tests it moved some heavy elements' by next to nothing, and Bi's in Bi₂Se₃ by over half."], "structure": {"cell": {"a": 3.843, "c": 14.961}, "sites": [["Ir", "2a", 0, 0, 0], ["Pt", "8g", 0, 0.5, 0.1264], ["Cu", "2b", 0, 0, 0.5], ["Cu", "4e", 0, 0, 0.2503]], "relaxed_in": "r²SCAN", "starting_structure": "a calculated one from the Alexandria database"}, "values": {"sites": {"Ir": {"isomer_shift_mm_per_s": -0.38, "quadrupole_splitting_mm_per_s": -0.31, "Vzz_1e21_V_per_m2": -2.01, "asymmetry": 0, "Vzz_axis": "along c"}}}, "ground_state": {"method": "r²SCAN", "program": "dft", "energy_above_hull_meV_per_atom": 50, "magnetic_order": "none"}, "notes_on_the_results": {"notes": ["The parameters are for atoms at rest. Velocities are for the γ ray of 73 keV. The splitting has the sign of eQVzz, for the ground level's tabulated quadrupole moment Q of +751 mb (Stone, IAEA, INDC(NDS)-0833, 2021).", "At Ir, a coarser mesh of k-points changes the quadrupole splitting by 0.02 mm/s.", "By Löwdin's projections in the DFT code, Ir's d orbitals hold 7.98 electrons, and dxy + dx²−y² − (dxz + dyz)/2 − dz² is +0.17, with z along the axis of Vzz. These counts move charge from anions to cations, so they compare only between sites with like neighbours, and to about 0.03 electron. A positive imbalance makes Vzz more positive, but uneven p orbitals, which aren't counted, often outweigh it.", "The isomer shift is against Ir metal, from the density at the nucleus by a straight line that is fitted to the measured shifts of 7 sites. So few sites make the known error itself unsure, and five of them are complex ions, which we calculated in salts of our own choice."]}, "run_times": {"this_property": ["r²SCAN single point with electric field gradients (8 atoms, 3,888 k-points): 52 s on 4 vCPUs (Intel Xeon).", "r²SCAN single point with electric field gradients on a coarser k-mesh as a check (8 atoms, 1,728 k-points): 27 s on 4 vCPUs (Intel Xeon).", "r²SCAN single point (8 atoms, 800 k-points): 16 s on 4 vCPUs (AMD EPYC).", "Together these used 6.3 vCPU-minutes."]}}